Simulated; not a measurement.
{"formula": "YAu8Al4", "space_group": "I4/mmm", "property": "Mössbauer parameters", "of": {"nucleus": "197Au"}, "method": {"name": "r²SCAN", "program": "dft", "known_error": "Those of linear gold(I) were 11 to 38% too small, and those of square-planar gold(III) up to 1.9 mm/s off, most of all where the measured one is near zero."}, "notes": ["Spin–orbit coupling is left out, which can move the gradients at and beside Au. In our tests it moved some heavy elements' by next to nothing, and Bi's in Bi₂Se₃ by over half.", "The line was fitted to shifts from −1.47 to +2.45 mm/s, so one outside that range may be further off."], "caution": "Some of these results are doubtful; see the notes after them.", "values": {"sites": {"Au1": {"isomer_shift_mm_per_s": null, "quadrupole_splitting_mm_per_s": 1.19, "Vzz_1e21_V_per_m2": 10.8, "asymmetry": 0.48, "Vzz_axis": "at right angles to c (towards a neighbouring Y)"}, "Au2": {"isomer_shift_mm_per_s": null, "quadrupole_splitting_mm_per_s": -0.62, "Vzz_1e21_V_per_m2": -5.88, "asymmetry": 0.05, "Vzz_axis": "at right angles to c"}}}, "structure": {"cell": {"a": 9.099, "c": 5.527}, "sites": [["Y", "2a", 0, 0, 0], ["Au", "8i", 0.3246, 0, 0], ["Au", "8j", 0.2804, 0.5, 0], ["Al", "8f", 0.25, 0.25, 0.25]], "relaxed_in": "r²SCAN", "starting_structure": "a calculated one from the Alexandria database"}, "ground_state": {"method": "r²SCAN", "program": "dft", "energy_above_hull_meV_per_atom": 19, "magnetic_order": "none"}, "notes_on_the_results": {"notes": ["The parameters are for atoms at rest. Velocities are for the γ ray of 77.3 keV. The splitting has the sign of eQVzz, for the ground level's tabulated quadrupole moment Q of +547 mb (Stone, IAEA, INDC(NDS)-0833, 2021). A site's number counts its element's sites in the structure's order.", "At Au1 the isomer shift comes out as +2.62 mm/s.", "At Au2 the isomer shift comes out as +1.97 mm/s.", "At Au2, a coarser mesh of k-points changes the quadrupole splitting by 0.04 mm/s.", "By Löwdin's projections in the DFT code, Au1's d orbitals hold 9.66 electrons, and dxy + dx²−y² − (dxz + dyz)/2 − dz² is −0.04, with z along the axis of Vzz; Au2's d orbitals hold 9.65 electrons, and dxy + dx²−y² − (dxz + dyz)/2 − dz² is +0.07, with z along the axis of Vzz. These counts move charge from anions to cations, so they compare only between sites with like neighbours, and to about 0.03 electron. A positive imbalance makes Vzz more positive, but uneven p orbitals, which aren't counted, often outweigh it.", "The isomer shift is against a source in Pt, from the density at the nucleus by a straight line that is fitted to the measured shifts of 12 sites. It misses those by nearly a fifth of their range, so the shift isn't given as a value."]}, "run_times": {"this_property": ["r²SCAN single point with electric field gradients (13 atoms, 864 k-points): 64 s on 4 vCPUs (Intel Xeon).", "r²SCAN single point with electric field gradients on a coarser k-mesh as a check (13 atoms, 384 k-points): 24 s on 4 vCPUs (Intel Xeon).", "r²SCAN single point (13 atoms, 384 k-points): 53 s on 4 vCPUs (AMD EPYC).", "Together these used 9.4 vCPU-minutes."]}}